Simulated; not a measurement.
{"formula": "Ni2Pt5Zn", "space_group": "Pbam", "property": "Bader charges", "method": {"name": "r²SCAN, with Bader's analysis of the density", "program": "our DFT code", "known_error": "In our tests on over 100 crystals, our DFT code's and VASP's mean charges of an element differed by 0.01 e in the median, and by about 0.3 e at most, in perchlorates, where our DFT code's match a calculation with all the electrons."}, "notes": ["Sites are numbered by element in the order of the structure's list, and are given only where an element's atoms differ by 0.05 e or more.", "A Bader charge is not an oxidation state: in a salt it's usually smaller, and in an alloy it also counts how the atoms share the space.", "Our own script averages the atoms' charges, and gives any maximum of the density on a bond between two like atoms of a non-metal or metalloid to those atoms.", "Electrons between the atoms, as in an electride, count as an atom's unless the density has a maximum there.", "The values leave out spin–orbit coupling.", "The remaining notes are on the crystal's structure and ground state.", "r²SCAN can give a metal moments that are too large, or that the real one lacks, and can choose the wrong order."], "values": {"mean_charges_e": {"Ni": 0.48, "Pt": -0.33, "Zn": 0.7}, "charges_of_unlike_sites_e": {"Pt1": -0.35, "Pt2": -0.37, "Pt3": -0.28}, "mean_basin_volumes_Å3": {"Ni": 10.1, "Pt": 16.4, "Zn": 9.8}}, "structure": {"cell": {"a": 5.389, "b": 10.723, "c": 3.875}, "sites": [["Ni", "4g", 0.2311, 0.1291, 0], ["Pt", "2b", 0, 0, 0.5], ["Pt", "4g", 0.2325, 0.3803, 0], ["Pt", "4h", 0.0248, 0.7431, 0.5], ["Zn", "2d", 0, 0.5, 0.5]], "relaxed_in": "r²SCAN", "starting_structure": "a calculated one from the Alexandria database"}, "ground_state": {"method": "r²SCAN", "program": "our DFT code", "energy_above_hull_meV_per_atom": 24, "magnetic_order": "ferromagnetic"}, "run_times": {"this_property": ["Our DFT code, r²SCAN single point with Bader charges (16 atoms, 480 k-points, spin-polarised): 2.0 min on 16 vCPUs (Intel Xeon)."]}}